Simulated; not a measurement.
{"formula": "Ta5Fe4P4", "space_group": "I4/m", "property": "electric field gradients and quadrupole couplings", "method": {"name": "r²SCAN", "program": "dft", "known_error": "In our tests on 74 crystals, none a known magnet or with a U, 83 quadrupole couplings lay typically 10% from the measured ones, but small ones can be far off, and in four salts with nearly degenerate d orbitals Fe's Mössbauer splittings were mostly 1.6 to 3 times too large."}, "notes": ["The gradients are for atoms at rest. Vzz is the tensor's principal value of largest size. A coupling is the size of eQVzz/h, for the isotope's tabulated quadrupole moment Q (Stone, IAEA, INDC(NDS)-0833, 2021). A site's number counts its element's sites in the structure's order.", "Spin–orbit coupling is left out, which can move the gradients at and beside Ta. In our tests it moved some heavy elements' by next to nothing, and Bi's in Bi₂Se₃ by over half.", "The gradients are those of the magnetic state, whose order, uneven filling of the orbitals or slight distortion can give a site a gradient or an asymmetry that the structure's symmetry forbids. Where it makes a site's atoms differ, the largest is given. An NQR line leaves out the hyperfine field of that order, which would split it.", "The remaining notes are on the crystal's structure and ground state.", "r²SCAN puts the magnetic metals Cr, Fe and Co too low in energy beside many of their compounds, so one that has been made can seem unstable, most of all where that element is among its competing phases.", "r²SCAN can give a metal moments that are too large, or that the real one lacks, and can choose the wrong order."], "caution": "Some of these results are doubtful; see the notes after them.", "values": {"sites": {"Ta1": {"Vzz_1e21_V_per_m2": -4.59, "asymmetry": 0.0, "Vzz_axis": "along c", "isotope": "181Ta", "quadrupole_coupling_size_MHz": 352, "highest_NQR_line_MHz": 75.4}, "Ta2": {"Vzz_1e21_V_per_m2": -5.87, "asymmetry": 0.95, "Vzz_axis": "at right angles to c (towards a neighbouring P)", "isotope": "181Ta", "quadrupole_coupling_size_MHz": 450, "highest_NQR_line_MHz": 87.1}, "Fe": {"Vzz_1e21_V_per_m2": 0.62, "asymmetry": 0.87}, "P": {"Vzz_1e21_V_per_m2": 1.79, "asymmetry": 0.66}}}, "structure": {"cell": {"a": 9.993, "c": 3.492}, "sites": [["Ta", "2a", 0, 0, 0], ["Ta", "8h", 0.3032, 0.3685, 0], ["Fe", "8h", 0.1046, 0.5819, 0], ["P", "8h", 0.0556, 0.2544, 0]], "relaxed_in": "r²SCAN", "starting_structure": "a guess, made by putting other elements into another crystal's structure, and relaxing or resizing it with learned potentials"}, "ground_state": {"method": "r²SCAN", "program": "dft", "energy_above_hull_meV_per_atom": 29, "magnetic_order": "antiferromagnetic"}, "notes_on_the_results": {"notes": ["By Löwdin's projections, Ta1's d orbitals hold 4.26 electrons, and dxy + dx²−y² − (dxz + dyz)/2 − dz² is −0.03, with z along the axis of Vzz; Ta2's d orbitals hold 4.29 electrons, and dxy + dx²−y² − (dxz + dyz)/2 − dz² is −0.07, with z along the axis of Vzz. These counts move charge from anions to cations, so they compare only between sites with like neighbours, and to about 0.03 electron. A positive imbalance makes Vzz more positive, but uneven p orbitals, which aren't counted, often outweigh it.", "At Fe and P, a coarser mesh of k-points may change the gradient by up to a quarter, or by 0.04 × 10²¹ V/m² where it is small.", "Where the asymmetry is near 1, Vzz's sign and axis say little."]}, "run_times": {"this_property": ["r²SCAN single point with electric field gradients, 2 runs (26 atoms, spin-polarised): 69 s (144 k-points) and 2.6 min (288 k-points) on 16 vCPUs (Intel Xeon).", "r²SCAN single point (26 atoms, 252 k-points, spin-polarised): 1.7 min on 16 vCPUs (Intel Xeon).", "Together these used 86 vCPU-minutes."]}}